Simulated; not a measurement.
{"formula": "Na2InAcI6", "space_group": "R3", "property": "Bader charges", "method": {"name": "r²SCAN+rVV10, with Bader's analysis of the density", "program": "our DFT code", "known_error": "In our tests on over 100 crystals, our DFT code's and VASP's mean charges of an element differed by 0.01 e in the median, and by about 0.3 e at most, in perchlorates, where our DFT code's match a calculation with all the electrons."}, "notes": ["A Bader charge is not an oxidation state: in a salt it's usually smaller, and in an alloy it also counts how the atoms share the space.", "Our own script averages the atoms' charges, and gives any maximum of the density on a bond between two like atoms of a non-metal or metalloid to those atoms.", "The values leave out spin–orbit coupling.", "The remaining notes are on the crystal's structure and ground state.", "The gap of a halide in r²SCAN+rVV10 is typically 25 to 35% too narrow, by our tests.", "With spin–orbit coupling a gap in r²SCAN+rVV10 is usually too narrow, so it needn't be nearer the real one than the gap without."], "values": {"mean_charges_e": {"Na": 0.87, "In": 0.67, "Ac": 2.05, "I": -0.74}, "mean_basin_volumes_Å3": {"Na": 10.2, "In": 32.8, "Ac": 27.6, "I": 56.1}}, "structure": {"cell": {"a": 8.16, "c": 22.147}, "sites": [["Na", "3a", 0, 0, 0], ["Na", "3a", 0, 0, 0.4918], ["In", "3a", 0, 0, 0.1932], ["Ac", "3a", 0, 0, 0.6819], ["I", "9b", 0.0121, 0.3233, 0.0863], ["I", "9b", 0.0072, 0.6207, 0.2524]], "relaxed_in": "r²SCAN+rVV10", "starting_structure": "a calculated one from the Alexandria database"}, "ground_state": {"method": "r²SCAN+rVV10", "program": "our DFT code", "energy_above_hull_meV_per_atom": 71, "magnetic_order": "none"}, "run_times": {"this_property": ["Our DFT code, r²SCAN+rVV10 single point with Bader charges (10 atoms, 98 k-points): 2.4 min on 4 vCPUs (Intel Xeon)."]}}